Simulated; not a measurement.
{"formula": "K3LuB24", "space_group": "Amm2", "property": "optical response and colour of a metal", "method": {"name": "r²SCAN", "program": "dft", "known_error": "In our tests on 21 metals, its reflectance near 633 nm missed the measured one by 4 percentage points in the median, but by 19 to 28 in copper, TiN and AuAl₂, and in an earlier test by 38 in VN."}, "notes": ["The spectrum is that of independent particles, without local fields or spin–orbit coupling. The free electrons' damping isn't calculated, but taken as 0.1 eV. The transitions between bands are smeared by 0.1 eV, and their lifetimes, which would smooth peaks and dips, are left out.", "A reflectance is a flat surface's at normal incidence, and the colour is that of its mirror reflection in daylight. They and ε are means over polarisations. The film is free-standing and has that mean ε, and the sunlight is AM1.5G. The sphere is far smaller than the wavelength, and a value for a range is a mean over photon energy. The dip is the lowest clear local minimum from 390 to 750 nm, and its place is only rough.", "The lowest plasmon is taken as the first energy at which ε₁ rises through zero with an ε₂ under 2, or under 5 if that zero is sharp. The strongest peak of energy loss can lie far higher."], "structure": {"cell": {"a": 16.719, "b": 5.88, "c": 5.946}, "sites": [["K", "2a", 0, 0, 0], ["K", "4c", 0.2498, 0, 0.0005], ["Lu", "2b", 0.5, 0, 0.9226], ["B", "4c", 0.05, 0, 0.5], ["B", "4c", 0.2011, 0, 0.5], ["B", "4c", 0.3029, 0, 0.5002], ["B", "4c", 0.4512, 0, 0.4969], ["B", "8f", 0.126, 0.1509, 0.3499], ["B", "8f", 0.126, 0.1509, 0.6501], ["B", "8f", 0.379, 0.1498, 0.3513], ["B", "8f", 0.3784, 0.1501, 0.6473]], "relaxed_in": "r²SCAN", "starting_structure": "a guess, made by putting other elements into another crystal's structure, and relaxing or resizing it with learned potentials"}, "values": {"unscreened_plasma_energy_of_free_electrons_eV": 2.92, "least_unscreened_plasma_energy_over_polarisations_eV": 1.41, "polarisation_of_plasmon_and_onset": "along c", "lowest_plasmon_eV": 1.4, "interband_onset_eV": null, "width_of_clear_window_above_plasmon_eV": 0.0, "reflectance_percent": {"450 nm": 24, "550 nm": 20, "633 nm": 15, "650 nm": 13}, "permittivity_at_633_nm": {"ε1": 5.0, "ε2": 1.2}, "dip_in_reflectance": {"wavelength_nm": 730, "reflectance_percent": 7}, "interband_ε2": {"0.5 eV": 27, "0.75 eV": 17, "1 eV": 6.5, "1.25 eV": 2.8, "1.5 eV": 1.4, "2 eV": 1.4, "3 eV": 5.3, "5 eV": 6.4}, "colour_CIELAB": {"L*": 52, "a*": -3, "b*": -8, "C*": 8}, "sunlight_absorbed_by_an_opaque_piece_percent": 66, "daylight_through_a_10_nm_film_percent": 76, "width_of_hyperbolic_range_eV": 0.18, "absorption_of_a_small_sphere_in_water_um2_per_um3": {"400 to 700 nm": 6.8, "700 to 1350 nm": 20}, "mean_interband_ε2_from_800_to_2500_nm": 11}, "ground_state": {"method": "r²SCAN", "program": "dft", "energy_above_hull_meV_per_atom": 0, "magnetic_order": "none"}, "notes_on_the_results": {"notes": ["The free electrons' plasma energy is 2.92 eV (1.4 along a, 3.4 along b and 3.4 along c). The plasmon is given for light polarised along c, where the crystal conducts best. With the transitions between bands, the lowest plasmon lies at 1.40 eV, where that polarisation's ε₁ rises through zero and ε₂, with the free electrons' part, is 1.5. By axis, the lowest plasmons are: 1.60 eV (a zero at 0.19 eV is too damped) along a, 1.39 eV along b and 1.40 eV along c.", "Up to 8 eV, the mean ε₂ of the transitions between bands has local peaks of 33 at 0.6 eV and 6.6 at 4.8 eV. For light polarised along c, the ε₂ of the transitions between bands is already over 1 at 0.3 eV, the lowest energy that is looked at, so no onset is given. But it falls under 1 higher up. Counting only energies below 5 eV, it stays there longest from 1.45 eV, and that stretch ends at 2.38 eV. It is over 1 at the plasmon, so no clear window, in which it would stay under 1, opens there.", "At 633 nm, depending on the polarisation, it reflects 20% along a, 13% along b and 13% along c, a contrast of 7 points.", "Between 0.5 and 5 eV, a small sphere of it in water absorbs with its most prominent peak at 1.20 eV, where its cross-section for each volume is 42 μm² per μm³ and ε is −2.9 + 2.1i for the polarisation that absorbs most. The sphere's plasmon needs ε₁ near −3.5 and a small ε₂.", "From 0.3 eV, the lowest energy that is looked at, to 0.48 eV the crystal is hyperbolic: ε₁ is negative for one polarisation and positive for another, and in both larger in size than ε₂. The loss matters least at 0.35 eV, where ε is 40 + 19i along a, −71 + 33i along b and −74 + 34i along c. Its upper end is set by the positive ε₁, and just beyond it ε is 50 + 51i along a."]}, "run_times": {"this_property": ["r²SCAN single point with independent-particle optics (28 atoms, 256 k-points, 128-point k-mesh for the optics, 166 bands, k·p interpolation between the k-points): 1.7 min on 16 vCPUs (Intel Xeon)."]}}